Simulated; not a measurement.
{"formula": "Tl2USnTe4", "space_group": "P2/m", "property": "effective masses", "method": {"name": "r²SCAN+rVV10 without spin–orbit coupling or phonons, as the bare bands' conductivity masses, averaged over each edge's carriers at 300 K", "program": "The DFT code and BoltzTraP2 26.3.1"}, "notes": ["A carrier's mass is the harmonic mean over directions.", "The distance to the next band is the least at one k-point, among the states within 0.1 eV of the edge.", "The moments are held in their order, which a real crystal may have lost at 300 K. Another order, even of nearly the same energy, can halve or double a heavy mass.", "Values are capped at 50 mₑ. A heavier mass is only rough, and the interpolation's noise can make it far too light.", "In reality an actinide's 5f bands are much changed by spin–orbit coupling and by correlation, which are left out, so the figures for any edge that is made of them are only a rough guide.", "The remaining notes are on the crystal's structure and ground state.", "A partly filled 5f shell has several states in r²SCAN, and a calculation can end in one that is up to 0.1 eV per atom above the lowest, with another gap and another ranking of the magnetic orders.", "The ground state's moments on uranium are the spins alone, without the orbital moments that spin–orbit coupling brings. The real moments on uranium, and their order, may be quite different, or they may vanish.", "The ground state leaves out spin–orbit coupling, which may narrow or close its gap.", "r²SCAN+rVV10 can choose the wrong magnetic order, or give one to a crystal that really has none."], "caution": "Some of these results are doubtful; see the notes after them.", "structure": {"cell": {"a": 7.868, "b": 4.511, "c": 8.253, "beta": 107.68}, "sites": [["Tl", "1a", 0, 0, 0], ["Tl", "1e", 0.5, 0.5, 0], ["U", "1f", 0, 0.5, 0.5], ["Sn", "1g", 0.5, 0, 0.5], ["Te", "2m", 0.2322, 0, 0.7168], ["Te", "2n", 0.2491, 0.5, 0.283]], "relaxed_in": "r²SCAN+rVV10", "starting_structure": "a calculated one from the Alexandria database"}, "values": {"electron_mass_mₑ": 6.0, "electron_masses_by_direction_mₑ": {"along b": 2.8, "at 2° from [10−1]": 6.9, "along [101]": "over 50"}, "electron_density_of_states_mass_mₑ": 6.4, "effective_density_of_conduction_states_at_300_K_per_cm3": 4.1e+20, "distance_to_the_next_conduction_band_of_its_spin_eV": 0.19, "hole_mass_mₑ": 0.34, "hole_masses_by_direction_mₑ": {"along b": 0.19, "at 9° from [101]": 0.31, "at 6° from [10−1]": 2.9}, "hole_density_of_states_mass_mₑ": 0.5, "effective_density_of_valence_states_at_300_K_per_cm3": 9e+18, "distance_to_the_next_valence_band_of_its_spin_eV": 0.15}, "ground_state": {"method": "r²SCAN+rVV10", "program": "dft", "energy_above_hull_meV_per_atom": 2, "magnetic_order": "antiferromagnetic"}, "notes_on_the_results": {"notes": ["Electrons: 2.84 mₑ along b, 6.91 at 2° from [10−1] and 180 along [101], with a harmonic mean of 5.97. Their density-of-states mass, with all bands and valleys, is 6.44 mₑ. At the edge's own wavevector, the next band of its spin lies 0.27 eV higher. Among the states within 0.1 eV of the edge, that vertical distance falls to about 0.19 eV.", "The gap of these bands, 0.25 eV, is well under HSE06's, 0.77, so a light band's mass is probably too light.", "The magnetic cell is twice as large as the crystal's primitive cell. That folds the bands, so the next band can be the same one, brought from another wavevector.", "The remaining notes are on the crystal's structure and ground state.", "In r²SCAN+rVV10, a gap as narrow as this crystal's is often half the real one, or less."], "on_the_method": {"known_error": "We have no test on magnets or on bands as narrow as its electrons', whose masses depend strongly on the functional, and whose real carriers often hop as small polarons."}}, "run_times": {"this_property": ["r²SCAN+rVV10 single point with band energies, 7 runs (16 atoms, 180 k-points, spin-polarised): from 9.7 min (bands at 1 k-point) to 17 min (bands at 179 k-points) on 16 vCPUs (Intel Xeon), summing to 92 min.", "BoltzTraP2, band interpolation and Boltzmann transport (16 atoms, 12 bands, 687 irreducible k-points): 17 s on 4 vCPUs (Intel Xeon).", "Together these used 24 vCPU-hours."]}}